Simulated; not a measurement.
{"formula": "Cs4Ni3O6", "space_group": "P-1", "property": "magnetic ground state among collinear orders", "method": {"name": "r²SCAN+U (U = 2.4 eV on Ni)", "program": "dft", "known_error": "On oxides and halides with a U in our tests, it told rightly whether a magnet has a net moment or is an antiferromagnet in 158 of 184, missed measured ordered moments by 0.3 μB on average, and gave an order to 10 of 11 that really have none. Its competing phases and elements may have used any of our builds. Put on one zero, their energies agreed within 0.13 meV per atom in nine of ten, but about one magnetic run in fifty ended in another state."}, "notes": ["The moments are spins alone, and a site's is that within a sphere whose radius is about 0.4 of its atom's shortest bond.", "A label such as Ni2 counts that element's sites, in the structure's order.", "In our tests on oxides, the gap in r²SCAN with a U missed measured ones by 0.5 eV on average, and was about as often too wide as too narrow.", "With a U, an order of the d orbitals can distort a crystal far more than it really does."], "caution": "Some of these results are doubtful; see the notes after them.", "structure": {"cell": {"a": 6.01, "b": 6.039, "c": 7.956, "alpha": 88.97, "beta": 89.71, "gamma": 64.97}, "sites": [["Cs", "2i", 0.3181, 0.3176, 0.3763], ["Cs", "2i", 0.3384, 0.3444, 0.888], ["Ni", "1a", 0, 0, 0], ["Ni", "2i", 0.0242, 0.0302, 0.6695], ["O", "2i", 0.1381, 0.7514, 0.1625], ["O", "2i", 0.1849, 0.8094, 0.498], ["O", "2i", 0.2355, 0.8671, 0.8332]], "relaxed_in": "r²SCAN+U (U = 2.4 eV on Ni)", "starting_structure": "a calculated one, made by putting other elements into a structure from the Materials Project or the Crystallography Open Database and relaxing it with the learned potential PET-OMat"}, "values": {"magnetic_order": "ferromagnetic", "kind_of_order_is_decided_in_this_method": false, "net_moment_μB_per_formula_unit": 2.0, "magnetisation_T": 0.089, "site_moments_μB": {"Ni2": 0.8, "Ni1": 0.05, "O1": -0.05, "O3": 0.11, "O2": 0.05}, "list_of_orders": [{"order": "spins opposed in none of the Ni2–Ni2 pairs at 2.76 Å, none at 5.28 Å, all at 6.01 Å and none at 6.04 Å", "energy_meV_per_magnetic_atom": -0.1}, {"order": "spins opposed in none of the Ni2–Ni2 pairs at 2.76 Å, none at 5.28 Å, all at 6.01 Å and all at 6.04 Å", "energy_meV_per_magnetic_atom": -0.1}, {"order": "parallel spins", "energy_meV_per_magnetic_atom": 0}, {"order": "spins opposed in all of the Ni2–Ni2 pairs at 2.76 Å, none at 5.28 Å, none at 6.01 Å and all at 6.04 Å", "energy_meV_per_magnetic_atom": 2.8}]}, "ground_state": {"method": "r²SCAN+U", "program": "dft", "energy_above_hull_meV_per_atom": 0}, "notes_on_the_results": {"notes": ["By their coarse meshes of k-points, the list's energies can be several meV off.", "The crystal's relaxation moved far from the starting structure.", "The crystal's relaxation began in space group C2/m with 13 atoms in the primitive cell, and didn't keep that symmetry.", "The magnetic order is undecided, since the lowest states are too close to rank with confidence. One of them has opposed spins and no net moment, and the values are for another.", "This is the lowest state found from 35 collinear starts. The list's distances and energies, per magnetic atom, are from rougher runs with fewer k-points, on one structure close to the final one. The differences below zero are too small for those runs to tell, and the lowest had no final run. In the rougher runs, an opposed order at +3.4 meV per magnetic atom has a gap in r²SCAN+U that is 0.05 eV wider than parallel spins'. The list leaves out further states, from +3.4 up. The atoms that count as magnetic here are 2/3 of the Ni.", "The electrons with a U may settle in several states, and this is the lowest that a search found in this cell. The orbitals with a U have less symmetry than the starting structure, and the atoms were free to follow."]}}